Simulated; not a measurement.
{"formula": "Y3Ru3Ge2Si", "space_group": "P-62m", "property": "Mössbauer parameters", "of": {"nucleus": "99Ru"}, "method": {"name": "r²SCAN", "program": "dft", "known_error": "In our tests its isomer shifts missed 11 measured ones by 0.06 mm/s on average, of a range of 1.9."}, "notes": ["The parameters are for atoms at rest. Velocities are for the γ ray of 89.4 keV. The coupling is eQVzz, for the excited level's tabulated quadrupole moment Q of +231 mb (Stone, IAEA, INDC(NDS)-0833, 2021).", "The isomer shift is against Ru metal, from the density at the nucleus by a straight line that is fitted to the measured shifts of 11 sites. Four of those are complex ions, which we calculated in salts of our own choice. We haven't compared this nucleus's calculated couplings with measured ones."], "structure": {"cell": {"a": 7.233, "c": 3.582}, "sites": [["Y", "3f", 0.3962, 0, 0], ["Ru", "3g", 0.7636, 0, 0.5], ["Ge", "2d", "1/3", "2/3", 0.5], ["Si", "1a", 0, 0, 0]], "relaxed_in": "r²SCAN", "starting_structure": "a guess, made by putting other elements into another crystal's structure, and relaxing or resizing it with learned potentials"}, "values": {"sites": {"Ru": {"isomer_shift_mm_per_s": -0.42, "quadrupole_coupling_mm_per_s": 0.58, "Vzz_1e21_V_per_m2": 7.54, "asymmetry": 0.08, "Vzz_axis": "along c"}}}, "ground_state": {"method": "r²SCAN", "program": "dft", "energy_above_hull_meV_per_atom": 15, "magnetic_order": "none"}, "notes_on_the_results": {"notes": ["By Löwdin's projections, Ru's d orbitals hold 7.43 electrons, and dxy + dx²−y² − (dxz + dyz)/2 − dz² is 0.00, with z along the axis of Vzz. These counts move charge from anions to cations, so they compare only between sites with like neighbours, and to about 0.03 electron. A positive imbalance makes Vzz more positive, but uneven p orbitals, which aren't counted, often outweigh it."]}, "run_times": {"this_property": ["r²SCAN single point with electric field gradients (9 atoms, 3,312 k-points): 19 s on 16 vCPUs (AMD EPYC).", "r²SCAN single point with electric field gradients (9 atoms, 1,458 k-points): 35 s on 4 vCPUs (AMD EPYC).", "r²SCAN single point (9 atoms, 686 k-points): 28 s on 4 vCPUs (AMD EPYC).", "Together these used 9.3 vCPU-minutes."]}}